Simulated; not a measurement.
{"formula": "Na7Y2(P3O10)(P2O7)2", "space_group": "P2/c", "property": "band gap", "method": {"name": "HSE06, without phonons or spin–orbit coupling, but for the values that name the coupling", "program": "dft"}, "notes": ["Coordinates of k are in the reciprocal axes of the conventional cell."], "values": {"band_gap_eV": 6.76, "gap_type": "direct", "valence_top_at": "Γ", "conduction_bottom_at": "Γ", "least_direct_gap_eV": 6.76, "band_gap_with_spin_orbit_eV": 6.76}, "structure": {"cell": {"a": 16.144, "b": 5.385, "c": 12.29, "beta": 97.67}, "sites": [["Na", "2e", 0, 0.2205, 0.25], ["Na", "4g", 0.094, 0.3554, 0.9642], ["Na", "4g", 0.3642, 0.3369, 0.1105], ["Na", "4g", 0.4368, 0.2023, 0.485], ["Y", "4g", 0.2255, 0.1512, 0.3144], ["P", "2f", 0.5, 0.9217, 0.25], ["P", "4g", 0.1098, 0.3436, 0.6969], ["P", "4g", 0.2226, 0.1291, 0.5561], ["P", "4g", 0.37, 0.3655, 0.8433], ["O", "4g", 0.0349, 0.443, 0.624], ["O", "4g", 0.106, 0.0761, 0.7354], ["O", "4g", 0.1367, 0.4778, 0.2923], ["O", "4g", 0.1542, 0.0479, 0.4647], ["O", "4g", 0.1865, 0.3555, 0.6224], ["O", "4g", 0.2501, 0.0777, 0.1364], ["O", "4g", 0.2921, 0.2497, 0.5022], ["O", "4g", 0.2985, 0.1868, 0.8487], ["O", "4g", 0.3401, 0.3836, 0.296], ["O", "4g", 0.4226, 0.266, 0.747], ["O", "4g", 0.428, 0.3759, 0.9493], ["O", "4g", 0.4846, 0.0595, 0.1439]], "relaxed_in": "r²SCAN", "starting_structure": "a calculated one from the Materials Project"}, "ground_state": {"method": "r²SCAN", "program": "dft", "energy_above_hull_meV_per_atom": 9, "band_gap_eV": 5.66, "magnetic_order": "none"}, "notes_on_the_results": {"notes": ["The valence bands are as high at the zone-boundary point k = (0.5, 0, 0), to within 0.01 eV.", "Spin–orbit coupling doesn't change the gap in r²SCAN on this structure, and so is taken not to change HSE06's."], "on_the_method": {"known_error": "In our tests on 19 crystals other than halides to which it gave over 6 eV, HSE06 missed the measured gap, mostly an edge of absorption, by 0.65 eV on average, and was usually too narrow."}}, "run_times": {"this_property": ["HSE06 single point with band energies (80 atoms, 6 k-points, bands at 6 k-points): 1.7 min on 32 vCPUs (Intel Xeon).", "r²SCAN+SOC single point with band energies (80 atoms, 12 k-points, with a search for the band edges over many further k-points): 2.5 min on 16 vCPUs (Intel Xeon).", "Together these used 94 vCPU-minutes.", "Of these, the runs added for a study of the band edges with spin–orbit coupling (methods run: r²SCAN+SOC) used 39 vCPU-minutes.", "A calculation may also rest on runs that weren't added for it."]}}